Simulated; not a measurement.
{"formula": "Rb2WO4", "space_group": "C2/m", "property": "point defect", "of": {"defect": "C on O's site", "site": ["O", "4i", 0.1746, 0, 0.6258]}, "method": {"name": "r²SCAN supercell at one k-point, searched from several starting structures in PBEsol, corrected for its size, and set against HSE06's band edges", "program": "VASP 6.6.1, with our DFT code for the band edges and the permittivity, and pydefect 0.10.1 for the correction", "known_error": "Twenty-four acceptors' levels were 0.26 eV from measured ones on average, and mostly too deep; formation energies were 0.5 eV off for Schottky and Frenkel pairs, nearly all in halides, and a like calculation of neutral oxygen vacancies was 0.8 eV off."}, "notes": ["Each charge's spin was chosen at a k-point that splits degenerate levels, and in PBEsol unless another came close there, so a higher one may be the true one. Only the nearest neighbours are listed, so longer bonds may be left out.", "The remaining notes are on the crystal's structure and ground state.", "In a wide-gap oxide of Ti, V, Nb, Ta, Mo or W, the gap in r²SCAN is typically 0 to 15% below the measured edge of absorption, by our tests."], "caution": "Some of these results are doubtful; see the notes after them.", "structure": {"cell": {"a": 12.874, "b": 6.27, "c": 7.874, "beta": 115.82}, "sites": [["Rb", "4i", 0.0104, 0, 0.2368], ["Rb", "4i", 0.3444, 0, 0.2553], ["W", "4i", 0.3257, 0, 0.7774], ["O", "4i", 0.1746, 0, 0.6258], ["O", "4i", 0.4097, 0, 0.6472], ["O", "8j", 0.1421, 0.2681, 0.0782]], "relaxed_in": "r²SCAN", "starting_structure": "a measured one from the Crystallography Open Database"}, "values": {"stable_charges": null, "transition_levels": null, "formation_energy_with_fermi_level_at_valence_band_top_eV": null, "formation_energy_with_fermi_level_in_mid_gap_eV": null}, "ground_state": {"method": "r²SCAN", "program": "our DFT code", "energy_above_hull_meV_per_atom": 0, "magnetic_order": "none"}, "notes_on_the_results": {"notes": ["Charges from +4 to −2 were calculated, in a supercell of 56 atoms whose images lie 10.1 Å apart. There, at one mean-value k-point, away from Γ, VASP relaxed 26 defect structures with PBEsol, and then, with r²SCAN, the best at each charge that the defect held. A relaxation stops, often at its first step in the second functional, once it is predicted to gain under 4 meV more in the first or 8 meV in the second, and that gain is counted. One that runs out of steps may have up to 50 meV left. The size correction (after Kumagai and Oba) uses a static permittivity of 5.0 to 8.0 by axis. Of three sites it is on the one that is lowest at a charge of −2, by 0.13 and 0.31 eV in PBEsol. Its other charges were started only there, and on another site its levels may differ.", "The band edges are HSE06's, by our DFT code, 6.2 eV apart. Aligned by the mean electrostatic potential, HSE06's valence-band top lies 0.71 eV below r²SCAN's, and its conduction-band bottom 0.23 eV above r²SCAN's, whose gap is 5.24 eV with the supercell's settings. These values leave out spin–orbit coupling, which hardly changes the ground state's gap. Unless it is said below, a deep level stays put while those edges move, so its depth changes by that edge's shift.", "The defect's levels aren't settled, since at a charge of +4 the whole cell rearranged. Started from the same rearrangement, the perfect supercell gains nothing that matters in PBEsol, so the rearrangement is the defect's own, and reaches too far for this cell.", "The study goes on without counting those runs of the defect, so none of the numbers below is settled. That leaves no calculated state at a charge of +4, though one there may be stable. It may lie far lower, so any formation energy below may be far too high, and any charge beyond those that were calculated is a guess. As the Fermi level rises through the gap, the defect's charge goes from +3 to +2, then +1, then 0, then −1, then −2. (+3/+2) lies 1.49 eV above the valence-band top and 4.69 eV below the conduction-band bottom. (+2/+1) lies 2.64 eV above the valence-band top and 3.53 eV below the conduction-band bottom. (+1/0) lies 3.27 eV above the valence-band top and 2.91 eV below the conduction-band bottom. (0/−1) lies 4.06 eV above the valence-band top and 2.12 eV below the conduction-band bottom. (−1/−2) lies 5.48 eV above the valence-band top and 0.70 eV below the conduction-band bottom.", "At a charge of −2, it has 1 W at 1.84 Å, where O had 1 W at 1.79 Å, and lies 0.3 Å off the site. At a charge of −1, with one unpaired electron and 56% of the atoms' spin on one C, it has 1 W at 1.90 Å, where O had 1 W at 1.79 Å. At a charge of 0, with two unpaired electrons and 63% of the atoms' spin on one C, it has 1 W at 1.99 Å, where O had 1 W at 1.79 Å. At a charge of +1, with one unpaired electron and 77% of the atoms' spin on one C, one W and one O, it has 1 O at 1.37 Å, where O had 1 W at 1.79 Å (of which 1 W is now 1.99 Å away), and lies 1.0 Å off the site, and one O atom has moved 1.4 Å towards the defect's site. At a charge of +2, it has 1 O at 1.27 Å, where O had 1 W at 1.79 Å (of which 1 W is now 2.10 Å away), and lies 1.1 Å off the site, and one O atom has moved 1.4 Å towards the defect's site.", "Formation energy, not settled: 4.10 eV with the Fermi level in mid-gap (−3.12 eV at the valence-band top and 1.46 eV at the conduction-band bottom), under the conditions of growth that favour the defect most, with chemical potentials, counted from the elements at 0 K, of −0.05 eV for C and −4.00 eV for O, in equilibrium with solid Rb₄WO₅ from the Materials Project, solid RbC₈ from the Materials Project and solid WC from the Materials Project. Where the energy is below zero, the defect would form until it had moved the Fermi level.", "At a charge of 0 the defect can capture a hole from the valence-band top, which frees 3.27 eV. Its luminescence isn't settled, since its levels aren't, so these numbers are only for information. The atoms then move, by 14.2 amu^½ Å in mass-weighted distance, and give 2.77 eV to phonons, so the emission peaks at 0.49 eV. Of that relaxation, 0.51 eV is the correction for the cell's size, mostly for the ions' polarisation beyond it. The motion and its forces are only those within the cell. By the forces that set off that motion, the phonons' mean energy is 18 meV, and so the Huang–Rhys factor is 153. That makes the band 0.53 eV wide at half its height in the cold, and 0.91 eV at 300 K. The two states' parabolas cross 0.02 eV up, which is the classical barrier to capture without light. Any error in HSE06's gap passes into these energies.", "At a charge of +4 and +3 at least one starting structure didn't settle, or rearranged the whole cell, and is left out.", "These further numbers aren't settled. A state at a charge of +4 isn't counted, since the whole cell rearranged. If it is counted, then by r²SCAN's own states, at +4, +3, +2, +1, 0, −1 and −2, (+4/+2) lies 1.86 eV above the valence-band top."]}, "run_times": {"this_property": ["Our DFT code, r²SCAN single point (14 atoms, 36 k-points): 11 s on 4 vCPUs (Intel Xeon Platinum 8259CL).", "Our DFT code, HSE06 single point with band energies (14 atoms, 3×3×3 k-mesh, bands at 3 k-points): 88 s on 16 vCPUs (Intel Xeon).", "Our DFT code, r²SCAN single point with band energies (14 atoms, 75 k-points, bands at 4 k-points): 16 s on 4 vCPUs (Intel Xeon 6975P-C).", "Our DFT code, r²SCAN DFPT Γ-point phonons, permittivity and Born charges with their ground state (14 atoms, 36 k-points, further k-points of its own for the field's response): 51 s on 4 vCPUs (Intel Xeon 6975P-C).", "pydefect, finite-size charge corrections, 30 runs: 1 to 5 s each on 4 vCPUs, summing to 70 s.", "Its runs, timed or not, include those on the perfect crystal, and any on an element, but not those behind its hull of competing phases."]}}